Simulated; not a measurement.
{"formula": "MnScAlS4", "space_group": "Imma", "property": "orbital make-up of the electronic states", "method": {"name": "r²SCAN, with Löwdin's projections of the states", "program": "our DFT code", "known_error": "In our tests on 61 crystals, our DFT code and VASP agreed within 0.05 eV on a centre and 1 point on a share nine times in ten, but another choice of orbitals often changes a share by 10 to 60% of itself, and typically moves a centre by 0.1 eV, or by 0.3 for an early metal's d and 0.7 for a metal's p."}, "notes": ["Our DFT code projects the states on free atoms' orbitals, made orthogonal by Löwdin's method, and our own script averages over energy, so counts and shares are approximate.", "A shell's centre is the mean energy of the middle 80% of its filled states, over all its element's atoms, and its marks are the means around their 10% and 90% points. Its count includes its share of the bonds, so a formally empty shell has one too.", "Energies are from the valence-band top, and states are counted down to −12 eV, or −17 for Sc 3d, Al 3p and S 3p. A shell may have gaps between its marks, so its centre is a mean and needn't be a level. Weight in a distant band can pull a mark far out, and the centre too.", "The shares of the highest filled and the lowest empty state are means over any states that are degenerate with them. Those within 0.3 eV can differ, since a flatter band nearby can outweigh that state.", "The rest of the states lies in shells that aren't named, such as most elements' outer s, or in no orbital, as between the atoms. Most metals' empty p shells aren't projected on, so their neighbours' counts and shares take in part of that weight.", "The d shell of Sc is wide enough to take in part of the neighbours' states, so its weight in the filled states can be too high.", "The remaining notes are on the crystal's structure and ground state.", "r²SCAN can choose the wrong magnetic order, or give one to a crystal that really has none."], "caution": "The crystal's structure or ground state is in some doubt; see the notes after the results.", "structure": {"cell": {"a": 7.296, "b": 7.363, "c": 10.388}, "sites": [["Mn", "4c", 0.25, 0.25, 0.25], ["Sc", "4a", 0, 0, 0], ["Al", "4e", 0, 0.25, 0.6325], ["S", "8h", 0, 0.0068, 0.2471], ["S", "8i", 0.2477, 0.25, 0.0001]], "relaxed_in": "r²SCAN", "starting_structure": "a calculated one from the Alexandria database"}, "values": {"filled_shells": {"Mn 3d": {"electrons_per_atom": 5.3, "centre_eV": -2.91, "lower_mark_eV": -4.5, "upper_mark_eV": -0.9}, "Sc 3d": {"electrons_per_atom": 1.6, "centre_eV": null, "lower_mark_eV": null, "upper_mark_eV": -2.0}, "Al 3p": {"electrons_per_atom": 1.6, "centre_eV": null, "lower_mark_eV": null, "upper_mark_eV": -2.9}, "S 3p": {"electrons_per_atom": 4.9, "centre_eV": -3.35, "lower_mark_eV": -5.5, "upper_mark_eV": -1.5}}, "shares_within_0.3_eV_of_the_valence_band_top_percent": {"S 3p": 58, "Mn 3d": 33, "Sc 3d": 5, "Al 3p": 1, "the rest": 4}, "shares_within_0.3_eV_of_the_conduction_band_bottom_percent": {"Sc 3d": 61, "Mn 3d": 11, "S 3p": 3, "Al 3p": 1, "the rest": 22}, "shares_of_the_highest_filled_state_percent": {"S 3p": 63, "Mn 3d": 32, "Sc 3d": 3, "the rest": 3}, "shares_of_the_lowest_empty_state_percent": {"Sc 3d": 60, "Mn 3d": 12, "S 3p": 2, "the rest": 26}}, "ground_state": {"method": "r²SCAN", "program": "our DFT code", "energy_above_hull_meV_per_atom": 42, "magnetic_order": "antiferromagnetic"}, "notes_on_the_results": {"notes": ["Part of Sc 3d lies far down, among the s bands, which pull its lower mark down to −10.4 eV, and can pull its centre too, which comes out at −3.79 eV, so neither is given as a value.", "Part of Al 3p lies far down, among the s bands, which pull its lower mark down to −13.3 eV, and can pull its centre too, which comes out at −7.63 eV, so neither is given as a value.", "The remaining notes are on the crystal's structure and ground state.", "Without a U, the gap in r²SCAN of a compound with moments on an open d shell can be several times too narrow."]}, "run_times": {"this_property": ["Our DFT code, r²SCAN single point with density of states (28 atoms, 48 k-points, 384-point k-mesh for the density of states, spin-polarised): 88 s on 16 vCPUs (AMD EPYC)."]}}